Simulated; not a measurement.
{"material": "amorphous La₂Si₂O₇", "defect": "B in place of Si", "method": "These results are calculated by density functional theory, in the hybrid HSE06 unless a key names another functional. The film is modelled by 6 periodic cells, with no surface, which were chosen from 8 for a low energy, a wide gap and few dangling bonds. First the learned potential PET-MAD-S 1.6 quenched them from the melt at about 70 K/ps, with springs to keep hot anions from pairing. r²SCAN then aged each by keeping whichever of over 100 local disturbances lowered it, and r²SCAN+rVV10 relaxed it to zero stress. Plain r²SCAN then relaxed its atoms once more. Each site is a random Si atom of a cell. The film only relaxes about the defect, and isn't melted or annealed with it, so an impurity that was there during growth may be bonded otherwise. Our plane-wave PAW DFT code relaxed each charge at fixed volume and spin, first in r²SCAN (500 eV) from distorted starts and from the neighbouring charges' structures, and then in HSE06 (450 eV) from the best of those, at Γ. Spin–orbit coupling and zero-point motion are left out. Charged cells have Kumagai and Oba's correction, and vertical levels that of Gake et al., both in our own code, with the film's dielectric constants from perturbation theory in r²SCAN, at Γ in one to three of its cells.", "known_error": "In our tests, mostly on vacancies, H and main-group guests in oxides and nitrides, a site's thermodynamic level in HSE06 moved by 0.05 eV in VASP at the same structures (root mean square), by 0.2 in a cell four times as large, and by 0.2 with 60% more starts, which moved a mean of six sites by 0.1. Most hardly moved, and a few by 1 eV or more. Those starts moved HSE06's vertical levels by 0.4 eV, and formation energies in both HSE06 and r²SCAN by 0.2, apart from two sites in Si₃N₄. Where we compared them, HSE06's gaps of such cells lay from about 1.5 eV under measured ones (SiO₂ and AlN) to about 1 over (Nb₂O₅), so whether a level near an edge is in a real film's gap isn't settled.", "check_against_measurements": "In HSE06, eleven vertical levels in amorphous oxides were 0.9 eV from measured absorption, photoemission and detrapping energies (root mean square), which misses our bar of 0.6, though an absorption also has the attraction that these leave out. The error in a change was 1.2 eV, against 2.1 for predicting none. HSE06's thermodynamic levels in two silicate glasses failed against redox potentials in melts: under 80% of pairs were in order, and changes were worse than predicting none. A melt compensates each charge and these cells don't, and the errors follow the defect's charge, by about 1 eV for each unit.", "definitions": "A level is the Fermi level at which two relaxed charges are equal in energy, whatever barrier lies between them. A vertical level keeps the atoms of its first charge, and has no attraction between electron and hole. Each method's edges are its own highest filled and lowest empty levels of the same cell with nothing added. They can be tail states, and they and the film's own traps can lie on the miscoordinated atoms that a fast quench leaves. U is the level at which a charge gains an electron less that at which it loses one. It is given only at sites where every carrier is on or beside the defect, and the spin on the B changes in both steps with no bond between anions made or broken, so its mean needn't be the difference of the mean levels. A carrier counts as spread if under about half of it lies in a sphere of 15 atoms' volume. So small a cell can't hold a shallow, hydrogen-like state. A state with no unpaired electron is spin-restricted. Each method has its own state of each charge, which is the lowest that it found, except that one with a spread carrier has to be 0.7 eV lower to count, and one with a carrier trapped elsewhere 0.5 eV. Charges that weren't tried can be lower, as the film itself can trap further carriers. A bond is any contact within 0.45 Å of the covalent radii's sum that no third atom bridges at over 80°. Formation energies have the Fermi level at the method's own valence edge, and exchange atoms with α-rhombohedral B and Si. They leave out what the glass itself gained, where undoing the defect shows a gain. If the B held all the change, its formal valence would be the charge plus 4. An atom's spin or share is that in its Voronoi cell.", "charges_tried": ["0", "−1"], "site": "2 of 6", "place_angstrom": [4.15, 7.63, 11.54], "bonds_of_the_Si_that_was_there_in_r2scan": "O at 1.59, O at 1.63, O at 1.64, O at 1.64 Å", "the_host_cells_atoms_by_number_of_bonds_in_r2scan": {"La": {"6": 3, "7": 6, "8": 11}, "O": {"2": 3, "3": 46, "4": 21}, "Si": {"4": 20}}, "structure_before_relaxing_made_from_the_r2scan_host": {"lattice_angstrom": [[11.827, -0.189, -0.436], [-0.199, 11.083, 0.387], [-0.418, 0.364, 11.994]], "positions_angstrom": {"La1": [1.03, 6.84, 3.81], "La2": [10.43, 5.67, 6.01], "La3": [8.43, 5.66, 9.57], "La4": [3.99, 1.27, 1.88], "La5": [2.91, 9.39, 6.31], "La6": [5.82, 4.3, 0.14], "La7": [7.05, 10.59, 5.03], "La8": [8.84, 6.11, 2.24], "La9": [1.8, 6.75, 9.69], "La10": [2.69, 10.22, 9.88], "La11": [7.77, 9.98, 1.3], "La12": [11.55, 1.12, 1.29], "La13": [2.99, 3.25, 8.86], "La14": [9.23, 2.0, 6.92], "La15": [5.1, 6.84, 8.0], "La16": [2.03, 3.06, 4.61], "La17": [10.99, 10.38, 5.57], "La18": [5.8, 3.87, 4.61], "La19": [10.89, 8.59, 11.68], "La20": [8.29, 9.49, 8.28], "O21": [2.77, 7.09, 5.68], "O22": [8.95, 10.99, 6.29], "O23": [1.11, 5.15, 5.8], "O24": [4.07, 0.0, 7.26], "O25": [2.17, 2.31, 6.85], "O26": [2.13, 4.99, 2.81], "O27": [11.23, 2.18, 9.66], "O28": [1.05, 8.43, 1.99], "O29": [6.11, 4.75, 8.75], "O30": [0.45, 8.97, 9.79], "O31": [10.27, 4.05, 8.0], "O32": [6.45, 2.63, 1.75], "O33": [5.21, 0.39, 9.42], "O34": [1.73, 1.18, 9.04], "O35": [5.89, 10.26, 2.7], "O36": [4.79, 6.58, 1.01], "O37": [1.58, 9.41, 4.34], "O38": [9.56, 0.3, 8.83], "O39": [3.09, 4.09, 12.76], "O40": [-0.1, 6.92, 8.24], "O41": [9.83, 8.36, 1.66], "O42": [7.16, 8.4, 6.33], "O43": [2.78, 8.4, 11.36], "O44": [4.95, 7.71, 3.37], "O45": [5.21, 2.36, 7.78], "O46": [7.23, 3.42, 6.64], "O47": [10.95, 10.37, 3.06], "O48": [11.35, 2.41, 3.29], "O49": [6.78, 0.2, 7.2], "O50": [1.0, 4.36, 9.55], "O51": [6.89, 7.72, 9.32], "O52": [4.47, 0.16, -0.29], "O53": [9.88, 7.75, 9.54], "O54": [4.22, 6.35, 10.51], "O55": [8.41, 6.4, 4.69], "O56": [9.17, 1.73, 11.07], "O57": [7.08, 7.73, 1.85], "O58": [10.85, 7.92, 4.13], "O59": [8.65, 9.45, 3.68], "O60": [6.31, 5.38, 2.65], "O61": [6.08, 6.04, 5.99], "O62": [8.91, 3.49, 2.67], "O63": [4.16, 2.32, 3.9], "O64": [11.52, 1.29, 6.61], "O65": [6.67, 1.3, 11.32], "O66": [3.29, 8.36, 8.47], "O67": [7.57, 3.89, 11.29], "O68": [4.69, 9.82, 4.89], "O69": [1.9, 2.44, 2.27], "O70": [10.53, 5.81, 0.51], "O71": [3.0, 5.49, 7.84], "O72": [7.98, 9.22, 11.2], "O73": [10.54, 4.64, 10.42], "O74": [7.57, 2.56, 9.08], "O75": [4.69, 2.82, 10.55], "O76": [8.45, 6.34, 7.27], "O77": [5.42, 8.64, 11.3], "O78": [10.81, 5.09, 3.42], "O79": [3.41, 9.66, 2.52], "O80": [0.43, 6.75, 11.61], "O81": [10.78, 11.03, 11.55], "O82": [7.37, 1.86, 4.06], "O83": [1.22, 10.73, 7.26], "O84": [10.42, 8.93, 7.3], "O85": [7.2, 6.57, 11.58], "O86": [9.87, 3.5, 5.2], "O87": [1.48, 11.13, 2.13], "O88": [0.69, 4.02, 0.8], "O89": [3.65, 4.54, 5.53], "O90": [8.69, 1.0, 1.83], "Si91": [10.1, 8.98, 3.14], "Si92": [1.76, 9.68, 2.75], "Si93": [7.51, 6.82, 5.98], "Si94": [6.5, 3.36, 8.05], "Si95": [2.63, 5.58, 6.24], "Si96": [6.91, 8.04, 10.94], "Si97": [-0.56, 5.61, 12.13], "Si98": [1.21, 1.16, 7.49], "Si99": [10.27, 0.93, 10.11], "Si100": [11.28, 3.74, 9.22], "Si101": [10.29, 3.56, 3.65], "Si102": [7.83, 2.18, 2.52], "Si103": [4.75, 9.32, 3.36], "Si104": [7.74, 2.42, 10.74], "Si105": [2.14, 3.92, 1.61], "Si106": [5.8, 6.87, 2.28], "Si107": [11.1, 8.06, 8.48], "Si108": [5.38, 0.68, 7.8], "Si109": [5.1, 1.28, 10.8], "B110": [4.15, 7.63, 11.54]}}, "gap_in_hse06_ev": 5.89, "gap_in_r2scan_ev": 4.62, "levels": [{"charges": "0/−1", "above_valence_edge_in_hse06_ev": 0.95, "below_conduction_edge_in_hse06_ev": 4.94, "above_valence_edge_in_r2scan_ev": 0.14, "notes_on_hse06": ["Here the spin changes on the atoms beside the B, and hardly on the B itself."]}], "vertical_levels": [{"from_charge": "0", "to_charge": "−1", "above_valence_edge_in_hse06_ev": 2.67, "below_conduction_edge_in_hse06_ev": 3.22}], "states_in_hse06": [{"charge": "0", "unpaired_electrons": 1, "carriers": "on or beside the defect", "lowest_of_the_charges_tried_at_fermi_levels": "below 0.95 eV", "formation_energy_in_r2scan_ev": 3.48, "bonds_of_the_added_B": "O at 1.32, O at 1.38, O at 1.40 Å", "atoms_with_most_spin": [{"atom": "O54", "spin": 0.91, "from_the_added_atom_angstrom": 2.8, "bonds": "La at 2.53, La at 2.56, La at 2.68, La at 3.02 Å"}], "other_minima": [{"uncorrected_energy_over_this_in_hse06_ev": 0.14, "unpaired_electrons": 1}, {"uncorrected_energy_over_this_in_hse06_ev": 0.18, "unpaired_electrons": 1, "carriers": "some trapped elsewhere in the film"}, {"uncorrected_energy_over_this_in_hse06_ev": 0.31, "unpaired_electrons": 1, "carriers": "some trapped elsewhere in the film"}], "unpaired_electrons_tried_in_either_method": [1], "starts": {"HSE06": 4, "r²SCAN": 13}, "largest_force_ev_per_angstrom": 0.025, "relaxed_positions_of_atoms_that_moved_over_0.15_angstrom": {"O36": [4.81, 6.67, 0.8], "O43": [2.94, 8.23, 11.34], "O44": [4.88, 7.71, 3.21], "O54": [4.16, 5.72, 10.18], "O72": [7.81, 9.24, 11.18], "O77": [5.25, 8.62, 11.25], "B110": [4.15, 7.97, 11.79]}}, {"charge": "−1", "unpaired_electrons": 0, "lowest_of_the_charges_tried_at_fermi_levels": "above 0.95 eV", "formation_energy_in_r2scan_ev": 3.63, "correction_included_in_hse06_ev": 0.16, "bonds_of_the_added_B": "O at 1.32, O at 1.38, O at 1.40 Å", "unpaired_electrons_tried_in_either_method": [0], "starts": {"HSE06": 2, "r²SCAN": 9}, "largest_force_ev_per_angstrom": 0.016, "relaxed_positions_of_atoms_that_moved_over_0.15_angstrom": {"La1": [0.89, 6.77, 3.74], "La6": [5.67, 4.36, -0.08], "La9": [1.89, 6.67, 9.83], "La13": [3.1, 3.39, 8.9], "La15": [5.02, 6.68, 8.17], "La17": [11.16, 10.29, 5.63], "La19": [11.01, 8.6, 11.77], "O21": [2.55, 7.15, 5.51], "O24": [4.2, -0.08, 7.23], "O28": [1.1, 8.52, 2.21], "O29": [6.3, 4.69, 8.71], "O30": [0.51, 8.93, 9.93], "O34": [1.9, 1.22, 9.07], "O36": [4.75, 6.68, 0.78], "O37": [1.47, 9.86, 4.52], "O42": [7.34, 8.43, 6.31], "O44": [4.8, 7.77, 3.16], "O52": [4.62, 0.07, -0.19], "O54": [4.0, 5.58, 10.09], "O58": [10.84, 8.03, 4.24], "O60": [6.18, 5.45, 2.57], "O64": [11.67, 1.25, 6.6], "O68": [4.85, 9.65, 4.98], "O71": [2.89, 5.54, 7.68], "O72": [7.77, 9.25, 11.24], "O77": [5.21, 8.56, 11.17], "O79": [3.37, 9.92, 2.78], "O83": [1.36, 10.69, 7.42], "O84": [10.52, 8.93, 7.41], "O89": [3.61, 4.66, 5.37], "Si92": [1.7, 9.86, 2.91], "Si95": [2.55, 5.64, 6.11], "Si96": [6.76, 8.05, 10.94], "Si98": [1.37, 1.17, 7.52], "Si106": [5.69, 6.92, 2.12], "B110": [4.1, 8.0, 11.78]}}]}